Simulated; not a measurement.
{"formula": "K3Pa2PuSe6", "space_group": "C2/m", "property": "effective masses", "method": {"name": "r²SCAN+rVV10 without spin–orbit coupling or phonons, as the bare bands' conductivity masses, averaged over each edge's carriers at 300 K", "program": "The DFT code and BoltzTraP2 26.3.1", "known_error": "We have no test on magnets or on bands as narrow as its electrons', whose masses depend strongly on the functional, and whose real carriers often hop as small polarons."}, "notes": ["A carrier's mass is the harmonic mean over directions.", "The distance to the next band is the least at one k-point, among the states within 0.1 eV of the edge.", "The moments are held in their order, which a real crystal may have lost at 300 K. Another order, even of nearly the same energy, can halve or double a heavy mass.", "Values are capped at 50 mₑ. A heavier mass is only rough, and the interpolation's noise can make it far too light.", "In reality an actinide's 5f bands are much changed by spin–orbit coupling and by correlation, which are left out, so the figures for any edge that is made of them are only a rough guide.", "The remaining notes are on the crystal's structure and ground state.", "Few compounds of Pa have been made, so a missing competing phase is likelier than usual.", "A partly filled 5f shell has several states in r²SCAN, and a calculation can end in one that is up to 0.1 eV per atom above the lowest, with another gap and another ranking of the magnetic orders.", "The ground state's moments on protactinium and plutonium are the spins alone, without the orbital moments that spin–orbit coupling brings. The real moments on protactinium and plutonium, and their order, may be quite different, or they may vanish.", "r²SCAN puts the filled 5f levels of protactinium and plutonium too high and the empty ones too low, so the real gap may be much wider than r²SCAN's.", "The ground state's band edges weren't searched for again with spin–orbit coupling, so its gap with that may be too wide. The ground state's two gaps alone don't show whether spin–orbit coupling has inverted the bands.", "r²SCAN+rVV10 can choose the wrong magnetic order, or give one to a crystal that really has none."], "caution": "Some of these results are doubtful; see the notes after them.", "values": {"electron_mass_mₑ": 6.8, "electron_masses_by_direction_mₑ": {"along a": 4.6, "along b": 4.7, "normal to the ab plane": "over 50"}, "electron_density_of_states_mass_mₑ": 9.6, "effective_density_of_conduction_states_at_300_K_per_cm3": 7.5e+20, "distance_to_the_next_conduction_band_of_its_spin_eV": 0.0, "hole_mass_mₑ": 2.9, "hole_masses_by_direction_mₑ": {"along b": 1.9, "along a": 2.0, "normal to the ab plane": "over 50"}, "hole_density_of_states_mass_mₑ": 6.0, "effective_density_of_valence_states_at_300_K_per_cm3": 3.7e+20, "distance_to_the_next_valence_band_of_its_spin_eV": 0.0}, "structure": {"cell": {"a": 7.254, "b": 12.567, "c": 8.071, "beta": 107.44}, "sites": [["K", "2a", 0, 0, 0], ["K", "4g", 0, 0.3357, 0], ["Pa", "4h", 0, 0.167, 0.5], ["Pu", "2d", 0, 0.5, 0.5], ["Se", "4i", 0.2312, 0, 0.7148], ["Se", "8j", 0.2422, 0.3299, 0.7157]], "relaxed_in": "r²SCAN+rVV10", "starting_structure": "a calculated one from the Alexandria database"}, "ground_state": {"method": "r²SCAN+rVV10", "program": "dft", "energy_above_hull_meV_per_atom": 19, "magnetic_order": "antiferromagnetic"}, "notes_on_the_results": {"notes": ["Spin–orbit coupling, which is left out, takes much of r²SCAN+rVV10's gap, so the real masses may be far from these, and even several times lighter.", "Electrons: 4.56 mₑ along a, 4.69 along b and 160 normal to the ab plane, with a harmonic mean of 6.84. Their density-of-states mass, with all bands and valleys, is 9.65 mₑ. At the edge's own wavevector, the next band of its spin lies 0.05 eV higher. Among the states within 0.1 eV of the edge, that vertical distance falls to zero.", "Holes: 1.86 mₑ along b, 1.99 along a and 100 normal to the ab plane, with a harmonic mean of 2.86. Their density-of-states mass, with all bands and valleys, is 6.05 mₑ. At the edge's own wavevector, the next band of its spin lies 0.01 eV lower. Among the states within 0.1 eV of the edge, that vertical distance falls to zero.", "HSE06 leaves no gap, so the real crystal may be a semimetal without these band edges.", "The magnetic cell is twice as large as the crystal's primitive cell. That folds the bands, so the next band can be the same one, brought from another wavevector."]}, "run_times": {"this_property": ["r²SCAN+rVV10 single point with band energies, 6 runs (24 atoms, 147 k-points, spin-polarised): from 3.7 min (bands at 1 k-point) to 14 min (bands at 320 k-points) on 16 vCPUs (Intel Xeon), summing to 52 min.", "BoltzTraP2, band interpolation and Boltzmann transport (24 atoms, 28 bands, 438 irreducible k-points): 6 s on 4 vCPUs (AMD EPYC).", "Together these used 14 vCPU-hours."]}}